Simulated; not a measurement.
{"formula": "Pb3Zr2TiO9", "space_group": "Cm", "property": "large polarons", "method": {"name": "r²SCAN, by Fröhlich's model and Feynman's solution of it, from the band masses, the Born charges and the vibrations at Γ", "program": "dft", "known_error": "In our tests on six simple semiconductors and halides, the electrons' coupling lay within 20% of the value that follows from measurements in five (listed by Devreese, arXiv:cond-mat/0004497) and was half of it in CuCl (whose measured phonon we took from memory), and holes, edges of d or f bands and compounds of Pb, Bi or Po weren't tested."}, "notes": ["Spin–orbit coupling is left out. Where an edge is made of the levels of Pb, other than s levels, it can change that carrier's mass severalfold, and the other values change with the mass.", "Masses are in electron masses, at the polar phonons' energy from each band edge, and α is the Fröhlich coupling. The model leaves out short-range forces, which can trap a carrier whatever its α.", "Here k is in the reciprocal vectors of the cell that is given.", "The remaining notes are on the crystal's structure and ground state.", "In a wide-gap oxide of Ti, V, Nb, Ta, Mo or W, the gap in r²SCAN is typically 0 to 15% below the measured edge of absorption, by our tests.", "With spin–orbit coupling a gap in r²SCAN is usually too narrow, so it needn't be nearer the real one than the gap without."], "values": {"electron_frohlich_coupling": 3.53, "electron_polaron_binding_meV": 208, "electron_polaron_mass_m_e": null, "hole_frohlich_coupling": 2.28, "hole_polaron_binding_meV": 133, "hole_polaron_mass_m_e": 1.1, "mean_longitudinal_polar_phonon_meV": 56}, "structure": {"cell": {"a": 5.765, "b": 17.286, "c": 4.225, "beta": 90.87}, "sites": [["Pb", "2a", 0, 0, 0], ["Pb", "4b", -0.0113, 0.3424, -0.0102], ["Zr", "4b", 0.0229, 0.166, 0.4331], ["Ti", "2a", 0.5265, 0, 0.453], ["O", "2a", 0.5393, 0, 0.8726], ["O", "4b", 0.0571, 0.1599, 0.9064], ["O", "4b", 0.2774, 0.4212, 0.3702], ["O", "4b", 0.3041, 0.2434, 0.3782], ["O", "4b", 0.299, 0.0799, 0.3712]], "relaxed_in": "r²SCAN", "starting_structure": "a calculated one from the Materials Project"}, "ground_state": {"method": "r²SCAN", "program": "dft", "energy_above_hull_meV_per_atom": 27, "magnetic_order": "none"}, "notes_on_the_results": {"notes": ["ε∞ is 5.71 and ε₀ is 91.1, and 1/ε∞ − 1/ε₀, as a mean over directions, is 0.162. The longitudinal polar modes that screen most lie between 16 and 89 meV. One mean stands for them only roughly.", "Electrons, at a point near k = (0, 0, 0.26): the conductivity mass is 1.6, and α uses ⟨√m⟩² = 1.8. Summed over the polar modes, α is 3.53, and with a mean phonon of 56 meV the length √(ħ/2mω) is 6.2 Å. The polaron is bound by 208 meV, and its mass is 4.7. With the band's anisotropy, the coupling adds to the polaron's mass, to first order, as α = 4.57 would in a round band. By direction and band, the masses run from about 0.80 to 16 or more, so one mass stands for them only roughly. The band is no ellipsoid, and by a rough estimate its warping could change the polaron's mass by over a fifth. So the polaron's mass counts as no value.", "Holes, at the zone-boundary point k = (0.5, 0.5, 0): the conductivity mass is 0.69, and α uses ⟨√m⟩² = 0.74. Summed over the polar modes, α is 2.28, and with a mean phonon of 56 meV the length √(ħ/2mω) is 9.5 Å. The polaron is bound by 133 meV, and its mass is 1.1. With the band's anisotropy, the coupling adds to the polaron's mass, to first order, as α = 2.58 would in a round band. By direction and band, the masses run from about 0.36 to 1.3 or more, so one mass stands for them only roughly.", "Each band within 0.12 eV of an edge is calculated out to 0.4 Å⁻¹ from it, and interpolated smoothly between the calculated directions. The conductivity mass is from the carriers' mean squared speed in those bands, by Boltzmann's weights. Their kT is set to two fifths of the phonons' energy, so that a parabolic band's current would be carried at that energy.", "For the coupling and the range of masses, a band is taken as a parabola in each direction, which understates α and the polaron's mass where it flattens further out. Where it doesn't reach the phonons' energy, the parabola is fitted where it comes nearest to that, and is rough. In the coupling, a split-off band counts by its Boltzmann factor at 300 K, or is left out if it's over 0.04 eV away and flat in some direction. A polaron's mass is the conductivity mass times the factor that Feynman's whole solution gives for the ellipsoid that best fits its band."]}, "run_times": {"this_property": ["r²SCAN DFPT Γ-point phonons, permittivity and Born charges with their ground state (15 atoms, 48 k-points, further k-points of its own for the field's response): 49 s on 16 vCPUs (AMD EPYC).", "r²SCAN DFPT Γ-point phonons with their ground state (15 atoms, 200 k-points): 2.0 min on 16 vCPUs (AMD EPYC).", "r²SCAN single point with band energies, 2 runs (15 atoms, 48 k-points): 20 s (bands at 189 k-points) and 21 s (bands at 196 k-points) on 16 vCPUs (AMD EPYC).", "r²SCAN single point with band energies, 3 runs (15 atoms, 48 k-points): from 17 s (bands at 17 k-points) to 1.7 min (bands at 197 k-points) on 4 vCPUs, summing to 2.3 min.", "Together these used 65 vCPU-minutes."]}}